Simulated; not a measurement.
{"formula": "Y2ZnS4", "space_group": "Pnma", "property": "point defect", "of": {"defect": "Al on Zn's site"}, "method": {"name": "r²SCAN supercell at one k-point, searched from several starting structures in PBEsol, corrected for its size, and set against HSE06's band edges", "program": "VASP 6.6.1, with our DFT code for the band edges and the permittivity, and pydefect 0.10.1 for the correction", "known_error": "Twenty donors' levels were 0.15 eV from measured ones on average, but the seven deeper than 0.1 eV were 0.4 off and the worst 1.4; formation energies were 0.5 eV off for Schottky and Frenkel pairs, nearly all in halides, and a like calculation of neutral oxygen vacancies was 0.8 eV off."}, "notes": ["Charges from +1 to −1 were calculated, in a supercell of 56 atoms whose images lie 10.1 Å apart. There, at one mean-value k-point, away from Γ, VASP relaxed eleven defect structures with PBEsol, and then, with r²SCAN, the best at each charge that the defect held. A relaxation stops, often at its first step in the second functional, once it is predicted to gain under 4 meV more in the first or 8 meV in the second, and that gain is counted. One that runs out of steps may have up to 50 meV left. The size correction (after Kumagai and Oba) uses a static permittivity of 11.8 to 14.0 by axis.", "The remaining notes are on the crystal's structure and ground state.", "The gap in r²SCAN is typically 20 to 30% too narrow, by our tests."], "caution": "Some of these results are doubtful; see the notes after them.", "values": {"host_band_gap_eV": 3.38, "stable_charges": [1, 0], "transition_levels": [{"charges": "+1/0", "above_valence_band_eV": 3.22, "below_conduction_band_eV": 0.16}], "formation_energy_with_fermi_level_at_valence_band_top_eV": {"+1": -2.46, "0": 0.76, "-1": 4.38}, "formation_energy_with_fermi_level_in_mid_gap_eV": -0.77, "growth_for_these_energies": {"favours_the_defect": "most", "chemical_potentials_from_elements_at_0_K_eV": {"Al": -0.3, "Zn": 0.0}, "in_equilibrium_with": ["the phases into which the crystal would decompose, in its place", "elemental Zn", "solid Y₂S₃ (structure by analogy)", "solid ZnS from the Materials Project", "solid Y₃AlS₆ (structure by analogy)"]}, "unpaired_electrons": {"+1": 0, "0": 1}, "capture_of_a_carrier": {"charge_before": 0, "captures": "hole", "zero_phonon_line_eV": 3.22, "relaxation_energy_eV": 0.23, "mean_phonon_energy_meV": null, "huang_rhys_factor": null, "classical_barrier_to_nonradiative_capture_eV": null, "emission_peak_if_radiative_eV": 3.0, "emission_width_at_300_K_eV": 0.26}}, "structure": {"cell": {"a": 13.518, "b": 7.892, "c": 6.306}, "sites": [["Y", "4a", 0, 0, 0], ["Y", "4c", 0.2336, 0.25, 0.4947], ["Zn", "4c", 0.4081, 0.25, 0.912], ["S", "4c", 0.0687, 0.25, 0.7414], ["S", "4c", 0.4096, 0.25, 0.2738], ["S", "8d", 0.1679, 0.5158, 0.2463]], "relaxed_in": "r²SCAN", "starting_structure": "a calculated one from the Materials Project"}, "ground_state": {"method": "r²SCAN", "program": "our DFT code", "energy_above_hull_meV_per_atom": 17, "magnetic_order": "none"}, "notes_on_the_results": {"notes": ["Aligned by the mean electrostatic potential, HSE06's valence-band top lies 0.39 eV below r²SCAN's, and its conduction-band bottom 0.21 eV above r²SCAN's, whose gap is 2.78 eV with the supercell's settings. Unless it is said below, a deep level stays put while those edges move, so its depth changes by that edge's shift.", "No negative state was found to be stable in the gap (though the crossing (0/−1) lies only 0.24 eV inside the conduction band).", "At a charge of +1, it has 4 S at 2.24 to 2.29 Å, where Zn had 4 S at 2.28 to 2.38 Å. At a charge of 0, with one unpaired electron and 54% of the atoms' spin on four Y, it has 4 S at 2.25 to 2.28 Å, where Zn had 4 S at 2.28 to 2.38 Å.", "At a charge of −1 it or the atoms near it can rearrange, but the best such structure that was found misses being stable by 0.24 eV where it comes nearest: it has 3 S at 2.39 Å, where Zn had 4 S at 2.28 to 2.38 Å (of which 1 S is now 4.09 Å away), and lies 1.6 Å off the site.", "These energies put the crystal 17 meV per atom above its competing phases of other formulas, which is within the functional's error, so it is taken as level with them, which narrows the chemical potentials' range or fixes them.", "At a charge of 0 the defect can capture a hole from the valence-band top, which frees 3.22 eV. The atoms then move, by 1.1 amu^½ Å in mass-weighted distance, and give 0.23 eV to phonons, so the emission peaks at 3.00 eV. Of that relaxation, 0.16 eV is the correction for the cell's size, mostly for the ions' polarisation beyond it. The motion and its forces are only those within the cell. They relax too little within the cell for the phonons' energy to be told from noise, but by a classical estimate the band is 0.26 eV wide at half its height at 300 K. As it came, that energy is 34 meV, for a Huang–Rhys factor of 6.8, which is only for information. The two states' parabolas cross 9.9 eV up, which is the classical barrier to capture without light. Any error in HSE06's gap passes into these energies. With so little relaxation the barrier can't be told from noise either. In our tests in GaN, this method's emission peaks were 0.15 to 0.9 eV too low.", "At a charge of −1 the extra electrons spread widely from each of the search's usual starting structures that settled in PBEsol, whose conduction band lies too low. So four distorted starting structures were relaxed again at a k-point where that band lies 0.20 eV higher. The lowest structure that kept those electrons localised was relaxed in r²SCAN at the usual k-point, and kept them there too.", "With the Fermi level less than 2.46 eV above the valence-band top its energy is below zero, so it would form until it had pushed the Fermi level back.", "Only the nearest neighbours are listed, so longer bonds may be left out. HSE06 often makes so wide a gap too narrow, by a few tenths of an eV or, in the widest, by over 2 eV, so levels may lie further from one edge or both than is given, and one just inside the true gap may be missed. The edges' error also passes into the formation energies of charged states, and of those with a shallow or localised carrier.", "The remaining notes are on the crystal's structure and ground state.", "Learned potentials relaxed some other structures of this formula and put them higher, and DFT didn't calculate them, so one may still be lower."]}, "run_times": {"this_property": ["Our DFT code, r²SCAN single point (28 atoms, 18 k-points): 12 s on 4 vCPUs (AMD EPYC 9R45).", "Our DFT code, HSE06 single point (28 atoms, 18 k-points): 1.9 min on 32 vCPUs (AMD EPYC).", "Our DFT code, r²SCAN single point with band energies (28 atoms, 32 k-points, bands at 4 k-points): 35 s on 4 vCPUs (Intel Xeon 6975P-C).", "Our DFT code, r²SCAN DFPT Γ-point phonons, permittivity and Born charges with their ground state (28 atoms, 24 k-points, further k-points of its own for the field's response): 6.5 min on 16 vCPUs (AMD EPYC).", "pydefect, finite-size charge corrections, 16 runs: 2 s each on 4 vCPUs (Intel Xeon), summing to 32 s.", "Its runs, timed or not, include those on the perfect crystal, and any on an element, but not those behind its hull of competing phases."]}}